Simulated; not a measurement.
{"formula": "La2MgNbO6", "space_group": "P2_1/c", "property": "refractive index and optical absorption", "method": {"name": "r²SCAN by independent particles, moved to HSE06's gap, without excitons, local fields, phonons or spin–orbit coupling", "program": "dft", "known_error": "We have no test on magnets, and in our tests on 54 other crystals with direct gaps over 1.2 eV, it missed the refractive index measured below the gap by 3% on average."}, "notes": ["The onsets share the error of HSE06's gap. In our one test on a magnet of a 4d or 5d metal HSE06's gap was about 2 eV wider than the measured one, and in 44 magnetic insulators of 3d metals it missed by 0.7 eV on average.", "The remaining notes are on the crystal's structure and ground state.", "r²SCAN can choose the wrong magnetic order, or give one to a crystal that really has none."], "caution": "Some of these results are doubtful; see the notes after them.", "structure": {"cell": {"a": 5.682, "b": 5.663, "c": 9.807, "beta": 125.52}, "sites": [["La", "4e", 0.2433, 0.0525, 0.7513], ["Mg", "2a", 0, 0, 0], ["Nb", "2d", 0.5, 0, 0.5], ["O", "4e", 0.1639, 0.1981, 0.4587], ["O", "4e", 0.2418, 0.7093, 0.4478], ["O", "4e", 0.3405, 0.0119, 0.2517]], "relaxed_in": "r²SCAN", "starting_structure": "a calculated one from the Materials Project"}, "values": {"refractive_index_at_long_wavelengths": 2.25, "electronic_permittivity": 5.07, "refractive_index_at_589_nm": 1.72, "refractive_index_at_589_nm_by_polarisation": {"at 7° from c": 1.56, "along b": 1.88, "nearly perpendicular to the bc plane": 1.76}, "birefringence_at_long_wavelengths": 0.108, "birefringence_at_589_nm": 0.324, "abbe_number": null, "onset_of_direct_absorption_at_1_per_μm_eV": 1.75, "onset_above_band_gap_eV": 0.06, "onset_of_direct_absorption_at_10_per_μm_eV": 1.89, "direct_absorption_at_589_nm_per_μm": 12, "efficiency_of_an_ideal_solar_cell_0.5_μm_thick_by_direct_absorption_percent": 19.1}, "ground_state": {"method": "r²SCAN", "program": "dft", "energy_above_hull_meV_per_atom": 32, "magnetic_order": "ferromagnetic", "kind_of_order_is_decided_in_this_method": false}, "notes_on_the_results": {"notes": ["Every transition is moved up by 1.01 eV, which makes the least direct gap 1.68 eV, as in HSE06. That is also its band gap.", "The transition across r²SCAN's least direct gap, at Γ, is forbidden or nearly so: its Kane energy 2|p|²/m is under 0.01 eV. No transition at that point up to 3.0 eV higher has a mean Kane energy of 1 eV.", "Some polarisation reaches 1 per μm at 1.73 eV, and at 1.82 eV all of them do, a spread of 0.10 eV. The first polarisation lies at 6° from c and the last at 48° from a, 71° apart.", "Up to 9 eV, the mean ε₂, smoothed, has peaks of 3.4 at 2.0 eV, 3.5 at 3.3 eV, 0.47 at 4.7 eV and 4.7 at 7.0 eV.", "Light of 589 nm lies above the direct gap, so the index there is the real part of a complex one, which we haven't tested and which can change fast with the wavelength. The mean index doesn't rise from 656 nm to 486, where it is 3.00 and 2.19, so it has no Abbe number.", "Sunlight (AM1.5G) offers 23.0 mA/cm² above the band gap of 1.68 eV, of which a film 500 nm thick on a mirror, with no reflection at its front, absorbs 15.1. With only the radiative loss of a perfect absorber with that gap, a film's efficiency would be 19.1%. That is as uncertain as the absorption near the edge.", "The shift exceeds the gap that it corrects, so the strength of the absorption near the edge is uncertain. Where that absorption is strong, the index is uncertain too, even at long wavelengths. In a magnet one shift for all transitions is crude, and those within an ion's own shell, which colour many such crystals, are missing. r²SCAN misplaces the f levels of La, so the transitions from or to them are unreliable.", "The remaining notes are on the crystal's structure and ground state.", "The magnetic order is undecided, since the lowest states are too close to rank with confidence.", "The gap depends on the order: in r²SCAN and on the same k-points, another state, with opposed spins and no net moment, has a gap that is 0.09 eV wider.", "Without a U, the gap in r²SCAN of a compound with moments on an open d shell can be several times too narrow."]}, "run_times": {"this_property": ["HSE06 single point with band energies (20 atoms, 36 k-points, bands at 7 k-points, spin-polarised): 80 s on 16 vCPUs (AMD EPYC).", "r²SCAN single point with independent-particle optics, 2 runs (20 atoms, 160 k-points, spin-polarised): 51 s (1 k-point for the optics, 84 empty bands) and 14 min (115 empty bands) on 16 vCPUs (AMD EPYC).", "Together these used 4.2 vCPU-hours."]}}